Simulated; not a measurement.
{"step": "CH3CHCH2* → CH3CHCH* + H*", "face": "tetragonal MoSi₂(112)", "about": "Part of a network of reactions for the thermal atomic layer deposition of MoSi2 on itself. The slab was cut from the crystal at rev-vdW-DF2's lattice (a = 3.215, c = 7.867 Å), and is 8.3 Å thick, with its lowest 57% of atoms held and Si outermost. In rev-vdW-DF2 it had the lowest surface energy of 19 endings of 9 low-index faces that aren't polar, each in its smallest cell, at chemical potentials midway between those of the film's equilibria with its two neighbouring solids. In rev-vdW-DF2's tests of this slab with Cl, CO and an adatom, a finer k-mesh than the energies' moved an energy of adsorption by up to 0.02 eV (1.8%), a wider cell (where the site was the same) by 0.03 eV (2.3%), and more held layers by 0.09 eV (7.4%), where the percentages are of those energies' mean size. Its outer atoms shift off their symmetric places, in patterns that lie within 0.02 eV a cell of one another. The film is taken to be this form of the crystal, though it may grow in another, or be amorphous.", "method": "Plane-wave PAW DFT in our DFT code. rev-vdW-DF2 made the structures and vibrations, from starts that learned potentials proposed, and r²SCAN+rVV10, optB88-vdW and RPBE are single points on those structures. optB88-vdW is close kin to rev-vdW-DF2, so their agreement shows little, and RPBE has no dispersion, so it binds large fragments too weakly. A star marks what is adsorbed. Each fragment is alone in its cell on a clean face, where a film that grows is crowded and rough. Energies are electronic, with no zero-point energy unless they say so. The slab is Mo24Si60, with its lowest 48 atoms held, in a cell of 1.24 nm² by 25 Å, with a dipole correction. Its k-mesh is 2×2 shifted for structures and 3×3 for energies, which are extrapolated from a Gaussian smearing of 0.2 eV. Each energy had a search for lower electronic states. rev-vdW-DF2's also tested for a magnet, and the other methods have spin only where it found one. Wavenumbers are with the slab held still, so by the reduced mass the stretch of a bond to one of its atoms is too low, by up to about half where that atom is much the lighter. Reactants and products are each at their lowest found, and apart, from runs that aren't among those timed here. Free molecules and solids were relaxed in rev-vdW-DF2 too, in cells and meshes of their own, and each method has one cutoff for them and the slab. Atoms count as bonded within 1.22 times the sum of their covalent radii plus 0.1 Å, and hollows of different stacking aren't told apart.", "search": "The learned potential PET-MAD began 18 scans and 40 guesses with the bonds half made, and refined the lowest, which it also tried at 24 other places. Another learned potential climbed from 32 copies of the lowest tops. DFT tried 3 of the lowest paths, and a lower one may exist. Moves between sites and conformers are taken to be faster than the step. One calculator jumped between all these structures, which is the likely cause of any warning on its trajectory's energy.", "known_errors": ["Against 15 barriers of small molecules on Ru, Rh, Ir and NiAl, derived from measurements (three are those of functionals that match molecular beams, one of them RPBE), the mean absolute error was 0.41 eV (46% of the mean size) in rev-vdW-DF2, 0.50 (55%) in r²SCAN+rVV10, 0.35 (39%) in optB88-vdW and 0.16 (18%) in RPBE. On average rev-vdW-DF2 put the 7 from the gas 0.56 eV (77%) too low, the 5 splittings on the surface 0.29 eV (31%) too low and the 3 recombinations 0.28 eV (22%) too high. In rev-vdW-DF2, 29 differences between them of over 0.2 eV (0.87 on average) were 58% off, and 86% had the right sign. So rev-vdW-DF2 missed our pass mark (0.2 eV and 25%, with differences under 50% off and 85% right in sign). RPBE met it. Trends between faces are barely tested. No measured case had a halogen, a precursor or a large ligand, or was on Mo or a silicide.", "A random 162 steps were searched again on PET-MAD alone, about three times as hard and from another seed. In rev-vdW-DF2 its top was over 0.1 eV lower (about 14% of a typical barrier) in 24, and that much higher in 11. Only 10 of the lower ones were converged saddles that lead to the products, and those were at most 0.5 eV lower.", "As a test of the program alone, VASP made r²SCAN+rVV10 single points on the same structures for 1099 steps of smaller fragments without spin. Its barriers differed from our DFT code's by a mean 0.004 eV (0.6% of their mean size), and by at most 0.03."], "outcome": "The top is a saddle that was converged on DFT's forces, with a negative curvature along its mode. DFT relaxations from its two sides gave the structures before and after it. Those could stop at 0.05 eV/Å, so either may be a shelf and no true minimum.", "top_above_the_reactants_eV": {"rev-vdW-DF2": 1.18, "r²SCAN+rVV10": 1.28, "optB88-vdW": 1.25, "RPBE": 1.33, "range": "0.15 eV, 12% of their mean size (0.10 eV without RPBE)"}, "top_above_the_free_molecule_eV": {"rev-vdW-DF2": -0.08, "r²SCAN+rVV10": -0.17, "optB88-vdW": -0.01, "RPBE": 0.83, "range": "1.00 eV, 367% of their mean size (0.16 eV without RPBE)", "signs": "differ, but only by RPBE's"}, "reaction_energy_eV": {"rev-vdW-DF2": 0.07, "r²SCAN+rVV10": 0.07, "optB88-vdW": 0.0, "RPBE": -0.24, "range": "0.31 eV, of values near zero (0.07 eV without RPBE)", "signs": "differ, but only by RPBE's"}, "rates": {"about": "By transition-state theory, at kT/h over the highest in free energy of the top and the two sides, with no tunnelling, diffusion or count of equivalent paths. Where two fragments meet, a constant is per site, and is to be multiplied by both coverages. The adsorbate's atoms vibrate harmonically on a rigid slab, with imaginary modes and those under 50 cm⁻¹ raised to that, which understates the entropy of what is loosely bound.", "°C": [200, 300, 400], "forward": {"rev-vdW-DF2_zero_point_change_to_the_top_eV": -0.18, "rev-vdW-DF2_prefactor_over_the_top_at_300_°C_per_s": "4.2e+12", "log10_rate_constant_per_s": {"rev-vdW-DF2": [1.8, 3.8, 5.1], "r²SCAN+rVV10": [0.8, 2.9, 4.4], "optB88-vdW": [1.1, 3.2, 4.6], "RPBE": [0.2, 2.4, 4.0], "range": [1.6, 1.4, 1.1], "range_without_RPBE": [1.0, 0.9, 0.7]}}, "backward": {"rev-vdW-DF2_zero_point_change_to_the_top_eV": -0.06, "rev-vdW-DF2_prefactor_over_the_top_at_300_°C_per_s": "2.6e+11", "log10_rate_constant_per_s": {"rev-vdW-DF2": [0.2, 2.1, 3.5], "r²SCAN+rVV10": [-0.9, 1.3, 2.8], "optB88-vdW": [-1.3, 0.9, 2.5], "RPBE": [-4.7, -1.9, 0.0], "range": [4.9, 4.0, 3.5], "range_without_RPBE": [1.5, 1.2, 1.0]}}, "from_the_gas": {"about": "Of an ideal gas that is trapped at every collision, and then either leaves or takes this step, on 15 sites a nm².", "collisions_per_site_and_s_at_10_Pa": [12000.0, 11000.0, 10000.0], "log10_chance_per_collision": {"rev-vdW-DF2": [-3.3, -3.6, -3.7], "r²SCAN+rVV10": [-2.4, -2.8, -3.1], "optB88-vdW": [-4.1, -4.2, -4.3], "RPBE": [-13.0, -11.6, -10.5], "range": [10.6, 8.8, 7.4], "range_without_RPBE": [1.7, 1.4, 1.2]}}}, "in_rev-vdW-DF2": {"apart": {"CH3CHCH2*": "C to 1 Si (×2)", "CH3CHCH*": "C to 1 Si", "H*": "H to 1 Si"}, "along_the_path": {"before": {"eV_against_the_top_on_the_structures_mesh": -1.12, "parting_C1–H2_Å": 1.11, "bonded": "C to 1 Si (×2)"}, "top": {"eV_against_the_top_on_the_structures_mesh": 0.0, "parting_C1–H2_Å": 1.78, "bonded": "C to 1 Mo and 1 Si; H to 1 Mo and 1 Si; C to 1 Si"}, "after": {"eV_against_the_top_on_the_structures_mesh": -0.28, "parting_C1–H2_Å": 2.62, "bonded": "C to 1 Mo and 1 Si; H to 1 Mo and 1 Si; C to 1 Si"}}, "at_the_top": {"bonds_to_the_slab_Å": {"C1–Si(s)": [1.86], "C1–Mo(s)": [2.42], "H2–Si(s)": [1.82], "H2–Mo(s)": [1.83], "C4–Si(s)": [1.91]}, "own_bonds_Å": {"C1–H3": 1.11, "C1–C4": 1.53, "C4–H5": 1.11, "C4–C6": 1.53, "C6–H7": 1.1, "C6–H8": 1.1, "C6–H9": 1.1}, "bader_charge_e": -1.68, "bader_charges_e": {"C1": -0.93, "H2": -0.23, "H3": 0.03, "C4": -0.58, "H5": 0.01, "C6": 0.03, "H7": -0.01, "H8": 0.0, "H9": -0.0}, "work_function_eV": {"clean": 4.58, "with_it": 4.3}, "d_band_centre_of_the_bonded_atoms_when_clean_eV": -0.28, "largest_move_of_a_slab_atom_Å": 0.72, "wavenumbers_cm-1": "667i 97 166 240 268 314 383 479 572 635 890 920 933 1018 1043 1079 1167 1254 1354 1432 1440 1457 2879 2905 2913 2966 2999", "structure_Å": "C1 0.00 0.00 0.86; H2 -1.76 -0.10 0.62; H3 -0.27 -0.86 1.51; C4 0.20 1.30 1.64; H5 1.21 1.36 2.08; C6 -0.85 1.52 2.73; H7 -1.87 1.55 2.31; H8 -0.67 2.47 3.26; H9 -0.81 0.71 3.47; Mo(s) -1.35 0.36 -1.11; Si(s) 1.22 -0.58 -0.42; Si(s) -3.16 -1.10 0.03; Si(s) 0.07 2.44 0.11"}}, "notes": ["No barrier was sought between the gas and its adsorbed state."], "doubts": ["Some of these results are doubtful; see the notes after them."], "notes_on_the_results": {"doubts": ["The top moves distant atoms of the slab by up to 0.42 Å, so its energy may include a change of the face itself."]}, "run_times": ["a search for a fragment's poses with the learned potential PET-MAD (93 atoms): 287 s on 16 vCPUs (AMD EPYC).", "a search for a step's saddles with the learned potential PET-MAD (93 atoms): 1,435 s on 16 vCPUs (AMD EPYC).", "rev-vdW-DF2 search for a saddle and its ends in our DFT code, with the learned potential PET-MAD choosing the steps (93 atoms): 1,232 s on 16 vCPUs (AMD EPYC).", "rev-vdW-DF2 relaxation of a slab in our DFT code (84 atoms): 23 s on 16 vCPUs (AMD EPYC).", "rev-vdW-DF2 single point on a slab in our DFT code, with a search for lower electronic states, 3 runs (84 to 93 atoms): 16 to 220 s each on 16 vCPUs (AMD EPYC).", "r²SCAN+rVV10 single point on a slab in our DFT code, with a search for lower electronic states, 2 runs (84 to 93 atoms): 92 to 107 s each on 16 vCPUs (AMD EPYC).", "optB88-vdW single point on a slab in our DFT code, with a search for lower electronic states, 2 runs (84 to 93 atoms): 29 to 41 s each on 16 vCPUs (AMD EPYC).", "RPBE single point on a slab in our DFT code, with a search for lower electronic states, 2 runs (84 to 93 atoms): 29 to 41 s each on 16 vCPUs (AMD EPYC).", "searches for saddles and their ends with a learned potential, and not DFT (93 atoms): 26 s on one shared H100.", "rev-vdW-DF2 force constants of an adsorbate by finite differences in our DFT code, 2 runs (93 atoms): 315 to 324 s each on 16 vCPUs (AMD EPYC)."]}